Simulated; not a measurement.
{"step": "Mo(N(CH3)2)* → Mo* + N(CH3)2*", "face": "Mo₃Si(110)", "about": "Part of a network of reactions for the thermal atomic layer deposition of Mo3Si on itself. The slab was cut from the crystal at rev-vdW-DF2's lattice (a = 4.891 Å), and is 6.7 Å thick, with its lowest 44% of atoms held and Si outermost. In rev-vdW-DF2 it had the lowest surface energy of 15 endings of 5 low-index faces that aren't polar, each in its smallest cell, at chemical potentials midway between those of the film's equilibria with its two neighbouring solids. In rev-vdW-DF2's tests of this slab with Cl, CO and an adatom, a finer k-mesh than the energies' moved an energy of adsorption by up to 0.008 eV (0.5%), a wider cell (where the site was the same) by 0.005 eV (0.3%), and more held layers by 0.05 eV (3.1%), where the percentages are of those energies' mean size.", "method": "Plane-wave PAW DFT in our DFT code. rev-vdW-DF2 made the structures and vibrations, from starts that learned potentials proposed, and r²SCAN+rVV10, optB88-vdW and RPBE are single points on those structures. optB88-vdW is close kin to rev-vdW-DF2, so their agreement shows little, and RPBE has no dispersion, so it binds large fragments too weakly. A star marks what is adsorbed. Each fragment is alone in its cell on a clean face, where a film that grows is crowded and rough. Energies are electronic, with no zero-point energy unless they say so. The slab is Mo48Si24, with its lowest 32 atoms held, in a cell of 1.35 nm² by 22.5 Å, with a dipole correction. Its k-mesh is 2×2 shifted for structures and 3×3 shifted for energies, which are extrapolated from a Gaussian smearing of 0.2 eV. Each energy had a search for lower electronic states. rev-vdW-DF2's also tested for a magnet, and the other methods have spin only where it found one. Wavenumbers are with the slab held still, so by the reduced mass the stretch of a bond to one of its atoms is too low, by up to about half where that atom is much the lighter. Reactants and products are each at their lowest found, and apart, from runs that aren't among those timed here. Atoms count as bonded within 1.22 times the sum of their covalent radii plus 0.1 Å, and hollows of different stacking aren't told apart.", "search": "The learned potential PET-MAD began 18 scans and 40 guesses with the bonds half made, and refined the lowest, which it also tried at 24 other places. Another learned potential climbed from 32 copies of the lowest tops. DFT tried 1 of the lowest paths, and a lower one may exist. Moves between sites and conformers are taken to be faster than the step. One calculator jumped between all these structures, which is the likely cause of any warning on its trajectory's energy.", "known_errors": ["Against 15 barriers of small molecules on Ru, Rh, Ir and NiAl, derived from measurements (three are those of functionals that match molecular beams, one of them RPBE), the mean absolute error was 0.41 eV (46% of the mean size) in rev-vdW-DF2, 0.50 (55%) in r²SCAN+rVV10, 0.35 (39%) in optB88-vdW and 0.16 (18%) in RPBE. On average rev-vdW-DF2 put the 7 from the gas 0.56 eV (77%) too low, the 5 splittings on the surface 0.29 eV (31%) too low and the 3 recombinations 0.28 eV (22%) too high. In rev-vdW-DF2, 29 differences between them of over 0.2 eV (0.87 on average) were 58% off, and 86% had the right sign. So rev-vdW-DF2 missed our pass mark (0.2 eV and 25%, with differences under 50% off and 85% right in sign). RPBE met it. Trends between faces are barely tested. No measured case had a halogen, a precursor or a large ligand, or was on Mo or a silicide.", "In all 26 whole reactions that were checked against tabulated enthalpies (of metal halides, carbonyls and RuO₄), all four methods put the way from the gaseous precursor to the film too far uphill, by a mean 1.6 to 1.9 eV a molecule (47% to 57% of the mean size). Their spread doesn't show this error, and how it's shared among the steps is unknown.", "A random 162 steps were searched again on PET-MAD alone, about three times as hard and from another seed. In rev-vdW-DF2 its top was over 0.1 eV lower (about 14% of a typical barrier) in 24, and that much higher in 11. Only 10 of the lower ones were converged saddles that lead to the products, and those were at most 0.5 eV lower.", "As a test of the program alone, VASP made r²SCAN+rVV10 single points on the same structures for 1099 steps of smaller fragments without spin. Its barriers differed from our DFT code's by a mean 0.004 eV (0.6% of their mean size), and by at most 0.03."], "outcome": "The top is a saddle that was converged on DFT's forces, with a negative curvature along its mode. DFT relaxations from its two sides gave the structures before and after it. Those could stop at 0.05 eV/Å, so either may be a shelf and no true minimum.", "top_above_the_reactants_eV": {"rev-vdW-DF2": 0.77, "r²SCAN+rVV10": 0.81, "optB88-vdW": 0.75, "RPBE": 0.67, "range": "0.14 eV, 19% of their mean size (0.06 eV without RPBE)"}, "reaction_energy_eV": {"rev-vdW-DF2": 0.46, "r²SCAN+rVV10": 0.5, "optB88-vdW": 0.47, "RPBE": 0.52, "range": "0.06 eV, 12% of their mean size (0.04 eV without RPBE)", "signs": "agree"}, "rates": {"about": "By transition-state theory, at kT/h over the highest in free energy of the top and the two sides, with no tunnelling, diffusion or count of equivalent paths. Where two fragments meet, a constant is per site, and is to be multiplied by both coverages. The adsorbate's atoms vibrate harmonically on a rigid slab, with imaginary modes and those under 50 cm⁻¹ raised to that, which understates the entropy of what is loosely bound.", "°C": [200, 300, 400], "forward": {"rev-vdW-DF2_zero_point_change_to_the_top_eV": -0.03, "rev-vdW-DF2_prefactor_over_the_top_at_300_°C_per_s": "1.5e+13", "log10_rate_constant_per_s": {"rev-vdW-DF2": [5.2, 6.6, 7.6], "r²SCAN+rVV10": [4.8, 6.3, 7.3], "optB88-vdW": [5.4, 6.8, 7.8], "RPBE": [6.3, 7.5, 8.4], "range": [1.5, 1.2, 1.1], "range_without_RPBE": [0.6, 0.5, 0.5]}}, "backward": {"rev-vdW-DF2_zero_point_change_to_the_top_eV": -0.03, "rev-vdW-DF2_prefactor_over_the_top_at_300_°C_per_s": "1.5e+13", "log10_rate_constant_per_s": {"rev-vdW-DF2": [10.0, 10.6, 11.0], "r²SCAN+rVV10": [10.1, 10.7, 11.1], "optB88-vdW": [10.4, 10.9, 11.3], "RPBE": [11.8, 12.1, 12.3], "range": [1.8, 1.5, 1.3], "range_without_RPBE": [0.4, 0.3, 0.3]}}}, "in_rev-vdW-DF2": {"apart": {"Mo(N(CH3)2)*": "Mo to 3 Mo and 3 Si; N to 1 Si", "Mo*": "Mo to 3 Mo and 3 Si", "N(CH3)2*": "N to 1 Mo and 1 Si"}, "along_the_path": {"before": {"eV_against_the_top_on_the_structures_mesh": -0.76, "parting_Mo1–N6_Å": 2.23, "bonded": "Mo to 3 Mo and 3 Si; N to 1 Si"}, "top": {"eV_against_the_top_on_the_structures_mesh": 0.0, "parting_Mo1–N6_Å": 3.45, "bonded": "Mo to 3 Mo and 3 Si; N to 1 Si"}, "after": {"eV_against_the_top_on_the_structures_mesh": -0.31, "parting_Mo1–N6_Å": 4.08, "bonded": "Mo to 3 Mo and 3 Si; N to 1 Mo and 1 Si"}}, "at_the_top": {"bonds_to_the_slab_Å": {"Mo1–Mo(s)": [2.35, 2.67, 2.81], "Mo1–Si(s)": [2.55, 2.59, 2.91], "N6–Si(s)": [1.77]}, "own_bonds_Å": {"C2–N6": 1.46, "N6–C7": 1.46}, "bader_charge_e": -0.55, "bader_charges_e": {"Mo1": 0.15, "C2": 0.33, "N6": -1.4, "C7": 0.34}, "work_function_eV": {"clean": 4.7, "with_it": 4.12}, "d_band_centre_of_the_bonded_atoms_when_clean_eV": -0.36, "largest_move_of_a_slab_atom_Å": 0.19, "wavenumbers_cm-1": "115i 75 82 102 110 151 193 205 242 271 284 506 930 1035 1068 1111 1148 1230 1384 1403 1408 1423 1433 1454 2874 2881 2924 2934 2976 2998", "structure_Å": "Mo1 0.00 0.00 0.80; C2 -2.78 2.21 2.55; H3 -2.38 2.94 1.83; H4 -3.67 2.65 3.04; H5 -2.02 2.04 3.33; N6 -3.13 0.97 1.87; C7 -3.64 -0.04 2.78; H8 -3.91 -0.95 2.22; H9 -2.89 -0.31 3.54; H10 -4.55 0.32 3.30; Mo(s) -0.80 1.36 -1.53; Mo(s) 1.24 -0.07 -1.56; Mo(s) -1.25 -1.41 -0.62; Si(s) 1.24 2.11 0.09; Si(s) -2.77 0.60 0.17; Si(s) 1.19 -2.20 0.13"}}, "run_times": ["a search for a fragment's poses with the learned potential PET-MAD (82 atoms): 494 s on 16 vCPUs (AMD EPYC).", "a search for a step's saddles with the learned potential PET-MAD (82 atoms): 1,225 s on 16 vCPUs (AMD EPYC).", "rev-vdW-DF2 search for a saddle and its ends in our DFT code, with the learned potential PET-MAD choosing the steps (82 atoms): 510 s on 16 vCPUs (AMD EPYC).", "rev-vdW-DF2 relaxation of a slab in our DFT code (72 atoms): 31 s on 16 vCPUs (AMD EPYC).", "rev-vdW-DF2 single point on a slab in our DFT code, with a search for lower electronic states, 3 runs (72 to 82 atoms): 19 to 342 s each on 16 vCPUs (AMD EPYC).", "r²SCAN+rVV10 single point on a slab in our DFT code, with a search for lower electronic states, 2 runs (72 to 82 atoms): 95 to 126 s each on 16 vCPUs (AMD EPYC).", "optB88-vdW single point on a slab in our DFT code, with a search for lower electronic states, 2 runs (72 to 82 atoms): 30 to 49 s each on 16 vCPUs (AMD EPYC).", "RPBE single point on a slab in our DFT code, with a search for lower electronic states, 2 runs (72 to 82 atoms): 39 to 69 s each on 16 vCPUs (AMD EPYC).", "searches for saddles and their ends with a learned potential, and not DFT (82 atoms): 31 s on one shared H100.", "rev-vdW-DF2 force constants of an adsorbate by finite differences in our DFT code, 2 runs (82 atoms): 484 to 488 s each on 16 vCPUs (AMD EPYC)."]}